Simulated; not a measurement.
{"formula": "Sr5Pb3", "space_group": "I4/mcm", "property": "optical response and colour of a metal", "method": {"name": "r²SCAN", "program": "dft", "known_error": "In our tests on 21 metals, its reflectance near 633 nm missed the measured one by 4 percentage points in the median, but by 19 to 28 in copper, TiN and AuAl₂, and in an earlier test by 38 in VN."}, "notes": ["The spectrum is that of independent particles, without local fields or spin–orbit coupling. The free electrons' damping isn't calculated, but taken as 0.1 eV. The transitions between bands are smeared by 0.1 eV, and their lifetimes, which would smooth peaks and dips, are left out.", "A reflectance is a flat surface's at normal incidence, and the colour is that of its mirror reflection in daylight. They and ε are means over polarisations. The film is free-standing and has that mean ε, and the sunlight is AM1.5G. The sphere is far smaller than the wavelength, and a value for a range is a mean over photon energy."], "caution": "Some of these results are doubtful; see the notes after them.", "values": {"unscreened_plasma_energy_of_free_electrons_eV": null, "polarisation_of_plasmon_and_onset": "none, as they are those of the mean ε", "lowest_plasmon_eV": null, "interband_onset_eV": null, "reflectance_percent": {"450 nm": 53, "550 nm": 55, "633 nm": 54, "650 nm": 53}, "permittivity_at_633_nm": {"ε1": 12, "ε2": 26}, "interband_ε2": {"0.5 eV": 5.3, "0.75 eV": 8.4, "1 eV": 9.1, "1.25 eV": 10, "1.5 eV": 11, "2 eV": 26, "3 eV": 9.3, "5 eV": 4.4}, "colour_CIELAB": {"L*": 79, "a*": -2, "b*": 1, "C*": 3}, "sunlight_absorbed_by_an_opaque_piece_percent": 53, "daylight_through_a_10_nm_film_percent": 20, "width_of_hyperbolic_range_eV": 0.0, "absorption_of_a_small_sphere_in_water_um2_per_um3": {"400 to 700 nm": 17, "700 to 1350 nm": 2.9}, "mean_interband_ε2_from_800_to_2500_nm": 9.1}, "structure": {"cell": {"a": 8.699, "c": 16.547}, "sites": [["Sr", "4c", 0, 0, 0], ["Sr", "16l", 0.1764, 0.6764, 0.1404], ["Pb", "4a", 0, 0, 0.25], ["Pb", "8h", 0.3756, 0.8756, 0]], "relaxed_in": "r²SCAN", "starting_structure": "a calculated one from the Open Quantum Materials Database"}, "ground_state": {"method": "r²SCAN", "program": "dft", "energy_above_hull_meV_per_atom": 12, "magnetic_order": "none"}, "notes_on_the_results": {"notes": ["In this method it is a semimetal, whose few free carriers depend on how the Fermi level is smeared. Their plasma energy comes out about 0.7 eV, which is too rough to count as a value, and the plasmon gets none either.", "Up to 8 eV, the mean ε₂ of the transitions between bands has a local peak of 26 at 2.0 eV. It is already over 1 at 0.3 eV, the lowest energy that is looked at, so no onset is given.", "The absorption of a small sphere of it in water has no strong, clear peak between 0.5 and 5 eV, but rises to 96 μm² per μm³ by 5 eV. The sphere's plasmon needs ε₁ near −3.5 and a small ε₂.", "From 2.18 eV to 2.28 eV, ε₁ is negative for one polarisation and positive for another. But to count as hyperbolic it has to be larger in size than ε₂ in both, and no such range is 0.05 eV wide. Within that stretch it comes nearest at 2.26 eV, where ε is 1.0 + 21i across c and −1.1 + 24i along c.", "The remaining notes are on the crystal's structure and ground state.", "Learned potentials relaxed some other structures of this formula and put them higher, and DFT didn't calculate them, so one may still be lower."]}, "run_times": {"this_property": ["r²SCAN single point with independent-particle optics (16 atoms, 5×5×5 k-mesh, 213 empty bands): 16 min on 16 vCPUs (AMD EPYC)."]}}